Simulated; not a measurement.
{"series": "Ions by the loss of H from MH3(NH3), in the gas", "what_changes": "the central atom, M", "about": "These values are gathered from the members' own records, and the series may have further members that aren't given here. A pair of members is compared in the methods that have both. The methods disagree on it if two put it in opposite orders, each by more than any stated margin, and it's otherwise too close to tell if one is within that margin. Signs are counted likewise. A percentage is null where the mean size is within the margin. Agreement between methods doesn't show that they're right.", "quantities": [{"quantity": "the threshold at 0 K of dissociative attachment, with the electron on what is lost, in eV"}, {"quantity": "the threshold at 0 K of dissociative ionisation, in eV", "methods_and_checks": ["A threshold is the least energy that an electron has to bring for the parts at rest, with no barrier or resonance calculated, and a negative one means that the step gives out energy. Single points in PySCF, in a triple-zeta basis with diffuse functions (quadruple zeta for CCSD(T)), on ωB97X-D3(BJ) structures, with a shared spin–orbit shift and, unless the value is vertical, zero-point energy. A member may never have been made. Each ion has the lowest form that any start reached. Other isomers weren't searched for, and may lie lower. The check that follows covers only the members that are marked as within it. On 16 measured thresholds of dissociative ionisation (of halomethanes, three hydrides and three carbonyls), ωB97M-V is off by a mean of 0.25 eV (2.1%), which passes the limit of 3% that was set beforehand, as do its trends."], "members": [{"member": "e⁻ + BH3(NH3) → BH2(NH3)⁺ + H + 2 e⁻", "ωB97M-V": 9.92, "PBE0-D3(BJ)": 9.92, "r²SCAN-D4": 9.97, "B2GP-PLYP-D3(BJ)": 9.81, "CCSD(T)": 9.94}, {"member": "e⁻ + AlH3(NH3) → AlH2(NH3)⁺ + H + 2 e⁻", "ωB97M-V": 9.21, "PBE0-D3(BJ)": 9.16, "r²SCAN-D4": 9.25, "B2GP-PLYP-D3(BJ)": 9.13, "CCSD(T)": 9.26}, {"member": "e⁻ + GaH3(NH3) → GaH2(NH3)⁺ + H + 2 e⁻", "ωB97M-V": 9.09, "PBE0-D3(BJ)": 9.02, "r²SCAN-D4": 9.15, "B2GP-PLYP-D3(BJ)": 9.01, "CCSD(T)": 9.15}, {"member": "e⁻ + InH3(NH3) → InH2(NH3)⁺ + H + 2 e⁻", "ωB97M-V": 8.78, "PBE0-D3(BJ)": 8.66, "r²SCAN-D4": 8.76, "B2GP-PLYP-D3(BJ)": 8.65, "CCSD(T)": 8.79}], "agreement": {"margin": 0.05, "all methods": {"on_each_member's_sign": {"agree": 4, "disagree": 0}, "on_each_pair's_order": {"agree": 6, "disagree": 0}}, "PBE0-D3(BJ) against ωB97M-V": {"on_each_member's_sign": {"agree": 4, "disagree": 0}, "on_each_pair's_order": {"agree": 6, "disagree": 0}, "mean_difference": -0.06, "mean_absolute_difference_as_percent_of_the_mean_size": 0.6, "mean_absolute_difference_in_changes_between_members_as_percent_of_their_mean_size": 10.7}, "r²SCAN-D4 against ωB97M-V": {"on_each_member's_sign": {"agree": 4, "disagree": 0}, "on_each_pair's_order": {"agree": 6, "disagree": 0}, "mean_difference": 0.0325, "mean_absolute_difference_as_percent_of_the_mean_size": 0.5, "mean_absolute_difference_in_changes_between_members_as_percent_of_their_mean_size": 7.1}, "B2GP-PLYP-D3(BJ) against ωB97M-V": {"on_each_member's_sign": {"agree": 4, "disagree": 0}, "on_each_pair's_order": {"agree": 6, "disagree": 0}, "mean_difference": -0.1, "mean_absolute_difference_as_percent_of_the_mean_size": 1.1, "mean_absolute_difference_in_changes_between_members_as_percent_of_their_mean_size": 5.1}, "CCSD(T) against ωB97M-V": {"on_each_member's_sign": {"agree": 4, "disagree": 0}, "on_each_pair's_order": {"agree": 6, "disagree": 0}, "mean_difference": 0.035, "mean_absolute_difference_as_percent_of_the_mean_size": 0.4, "mean_absolute_difference_in_changes_between_members_as_percent_of_their_mean_size": 5.1}}}, {"quantity": "the threshold at 0 K of dissociative attachment, with the electron on what remains, in eV"}]}